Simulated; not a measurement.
{"formula": "V4SiC2S", "space_group": "P-6m2", "property": "magnetic ground state among collinear orders", "method": {"name": "r²SCAN", "program": "dft", "known_error": "On metals of V to Ni other than oxides and halides in our tests, it told rightly whether a magnet has a net moment or is an antiferromagnet in 82 of 96, made strong magnets' net moments 14% too large on average, and gave moments to 13 of 22 that have no magnetic order. Its competing phases and elements may have used any of our builds. Put on one zero, their energies agreed within 0.13 meV per atom in nine of ten, but about one magnetic run in fifty ended in another state."}, "structure": {"cell": {"a": 3.042, "c": 11.185}, "sites": [["V", "2g", 0, 0, 0.3526], ["V", "2h", "1/3", "2/3", 0.1634], ["Si", "1a", 0, 0, 0], ["C", "2i", "2/3", "1/3", 0.2568], ["S", "1d", "1/3", "2/3", 0.5]], "relaxed_in": "r²SCAN", "starting_structure": "a calculated one from the Open Quantum Materials Database"}, "values": {"magnetic_order": "none", "kind_of_order_is_decided_in_this_method": true, "net_moment_μB_per_formula_unit": 0.0}, "ground_state": {"method": "r²SCAN", "program": "dft", "energy_above_hull_meV_per_atom": 106}, "notes_on_the_results": {"notes": ["No lower state came from starting with parallel or opposed spins."]}}